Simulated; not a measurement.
{"formula": "CrAsO4", "space_group": "Imma", "property": "surface energy and band edges", "of": {"face": "(0 1 0)", "termination": "half a plane of AsO2, with CrO3 at 1.46 Å beneath it as cut"}, "method": {"name": "r²SCAN+U (U = 1 eV on Cr) on a slab, with HSE06 for the band edges that are marked so", "program": "dft"}, "notes": ["The cut leaves half of one plane on each side, and a face that ends in a whole plane can have very different values.", "The cut breaks 5.8 Cr–O (2.01 Å) and 2.9 As–O (1.67 Å) bonds per nm², for the two new faces together.", "With a U, the d or f electrons at a face may have several states, and no other was sought.", "The slab is bare and stoichiometric. A learned potential (PET-OMat) chose its cut and starting positions, from which r²SCAN+U relaxed it, with its middle held.", "The remaining notes are on the crystal's structure and ground state.", "A real form can lie above another if it is made at high pressure or temperature. DFT can also misrank two forms, as r²SCAN puts rutile above anatase, and hcp Co above bcc.", "In our tests on oxides, the gap in r²SCAN with a U missed measured ones by 0.5 eV on average, and was about as often too wide as too narrow.", "r²SCAN+U can choose the wrong magnetic order, or give one to a crystal that really has none."], "caution": "Some of these results are doubtful; see the notes after them.", "values": {"surface_energy_J_per_m2": null, "ionisation_energy_eV": null, "electron_affinity_eV": null}, "structure": {"cell": {"a": 10.622, "b": 13.338, "c": 6.499}, "sites": [["Cr", "4a", 0, 0, 0], ["Cr", "8g", 0.25, 0.1357, 0.25], ["As", "4e", 0, 0.25, 0.061], ["As", "8g", 0.25, 0.5742, 0.25], ["O", "8h", 0, 0.144, 0.9248], ["O", "8i", 0.1287, 0.25, 0.2199], ["O", "16j", 0.1357, 0.0184, 0.2078], ["O", "16j", 0.2146, 0.1414, 0.5452]], "relaxed_in": "r²SCAN+U (U = 1 eV on Cr)", "starting_structure": "a calculated one from the Materials Project", "slab": {"atoms": 108, "thickness_A": 20.0, "surface_cell": {"a": 6.5, "b": 10.62, "gamma": 90.0}}}, "ground_state": {"method": "r²SCAN+U", "program": "dft", "energy_above_hull_meV_per_atom": 17, "magnetic_order": "ferrimagnetic", "kind_of_order_is_decided_in_this_method": false}, "notes_on_the_results": {"notes": ["The slab, or the cell that it's set against, may not have kept the crystal's state of spins and orbitals, since the slab has under a quarter of that cell's gap. So its figures are unreliable, and none is given as a value.", "The remaining notes are on the crystal's structure and ground state.", "The crystal lies 17 meV per atom above another structure of this formula, one from our own calculations in space group Pbcn.", "The magnetic order is undecided, since the lowest states are too close to rank with confidence.", "The gap depends on the order: in r²SCAN+U and on the same k-points, another state, with opposed spins and no net moment, has a gap that is 0.16 eV narrower."], "on_the_method": {"known_error": "None applies, since it gives no value."}}, "run_times": {"this_property": ["The learned potential PET-OMat, first guess at the structure, which DFT may not use (36 atoms): 9 s on 4 vCPUs (Intel Xeon).", "The learned potential PET-OMat, screening and relaxations of candidate slabs, 5 runs: from 2.4 min (at most 96 atoms, 1 face) to 9.5 min (at most 200 atoms, 8 faces) on 16 vCPUs, summing to 26 min.", "r²SCAN+U single point, 31 runs (spin-polarised): from 21 s (36 atoms, 32 k-points) to 21 min (108 atoms, 45 k-points, cell with vacuum) on 16 vCPUs (AMD EPYC), summing to 3.1 h.", "r²SCAN+U relaxation in a fixed cell, 8 runs (spin-polarised, cell with vacuum): from 1.7 min (72 atoms, 6 k-points, 6 steps) to 12 min (108 atoms, 24 k-points, 7 steps) on 16 vCPUs (AMD EPYC), summing to 35 min.", "r²SCAN+U single point with band energies, 3 runs (spin-polarised): from 18 s (36 atoms, 24 k-points, bands at 1 k-point) to 12 min (108 atoms, 54 k-points, bands at 14 k-points, cell with vacuum) on 16 vCPUs (AMD EPYC), summing to 17 min.", "HSE06 single point with band energies (36 atoms, 24 k-points, bands at 3 k-points, spin-polarised): 96 s on 32 vCPUs (AMD EPYC).", "HSE06 single point (72 atoms, 2 k-points, spin-polarised, cell with vacuum): 2.5 min on 16 vCPUs (AMD EPYC).", "HSE06 single point, 2 runs (72 atoms, spin-polarised, cell with vacuum): 11 min (8 k-points) and 29 min (9 k-points) on 32 vCPUs (AMD EPYC).", "Together these used 94 vCPU-hours.", "These runs were for 8 cuts of its faces together."]}}